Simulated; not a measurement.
{"formula": "Cs4YbSn3Se9", "space_group": "R3", "property": "orbital make-up of the electronic states", "method": {"name": "r²SCAN+rVV10, with Löwdin's projections of the states", "program": "our DFT code", "known_error": "In our tests on 61 crystals, our DFT code and VASP agreed within 0.05 eV on a centre and 1 point on a share nine times in ten, but another choice of orbitals often changes a share by 10 to 60% of itself, and typically moves a centre by 0.1 eV, or by 0.3 for an early metal's d and 0.7 for a metal's p."}, "notes": ["Our DFT code projects the states on free atoms' orbitals, made orthogonal by Löwdin's method, and our own script averages over energy, so counts and shares are approximate.", "A shell's centre is the mean energy of the middle 80% of its filled states, over all its element's atoms, and its marks are the means around their 10% and 90% points. Its count includes its share of the bonds, so a formally empty shell has one too.", "Energies are from the valence-band top, and states are counted down to −12 eV, or −17 for Cs 5p, Yb 5d, Sn 5s, Sn 5p and Se 4p. A shell may have gaps between its marks, so its centre is a mean and needn't be a level. Weight in a distant band can pull a mark far out, and the centre too.", "The shares of the highest filled and the lowest empty state are means over any states that are degenerate with them. Those within 0.3 eV can differ, since a flatter band nearby can outweigh that state.", "The rest of the states lies in shells that aren't named, such as most elements' outer s, or in no orbital, as between the atoms. Most metals' empty p shells aren't projected on, so their neighbours' counts and shares take in part of that weight.", "The empty d shell of Cs isn't projected on, so the other atoms' shares take in part of that weight.", "The d shell of Yb is wide enough to take in part of the neighbours' states, so its weight in the filled states can be too high.", "The remaining notes are on the crystal's structure and ground state.", "r²SCAN binds trivalent Yb too weakly, by about 0.6 eV for each Yb atom beyond its usual error, and divalent YbCl₂ by 0.4, in our tests against measurement.", "r²SCAN puts ytterbium's filled 4f states too high, so the real gap may be much wider than r²SCAN's.", "The ground state's two gaps alone don't show whether spin–orbit coupling has inverted the bands.", "With spin–orbit coupling a gap in r²SCAN+rVV10 is usually too narrow, unless the bands are inverted, so it needn't be nearer the real one than the gap without."], "values": {"filled_shells": {"Cs 5p": {"electrons_per_atom": 6.0, "centre_eV": -9.77, "lower_mark_eV": -10.1, "upper_mark_eV": -9.5}, "Yb 5d": {"electrons_per_atom": 1.6, "centre_eV": null, "lower_mark_eV": null, "upper_mark_eV": -2.5}, "Yb 4f": {"electrons_per_atom": 13.8, "centre_eV": -0.04, "lower_mark_eV": -0.1, "upper_mark_eV": 0.0}, "Sn 5s": {"electrons_per_atom": 1.3, "centre_eV": -9.27, "lower_mark_eV": -14.7, "upper_mark_eV": -6.7}, "Sn 5p": {"electrons_per_atom": 2.1, "centre_eV": null, "lower_mark_eV": null, "upper_mark_eV": -3.6}, "Se 4p": {"electrons_per_atom": 4.7, "centre_eV": -3.32, "lower_mark_eV": -5.9, "upper_mark_eV": -2.1}}, "shares_within_0.3_eV_of_the_valence_band_top_percent": {"Yb 4f": 97, "Se 4p": 1, "Sn 5s": 1}, "shares_within_0.3_eV_of_the_conduction_band_bottom_percent": {"Se 4p": 46, "Sn 5s": 29, "Yb 4f": 7, "Yb 5d": 4, "Sn 5p": 2, "the rest": 12}, "shares_of_the_highest_filled_state_percent": {"Yb 4f": 99, "Se 4p": 1}, "shares_of_the_lowest_empty_state_percent": {"Se 4p": 34, "Sn 5s": 17, "Yb 4f": 15, "Sn 5p": 1, "the rest": 33}}, "structure": {"cell": {"a": 14.281, "c": 9.681}, "sites": [["Cs", "3a", 0, 0, 0], ["Cs", "9b", 0.0002, 0.4372, 0.3169], ["Yb", "3a", 0, 0, 0.4668], ["Sn", "9b", 0.0185, 0.5769, 0.9144], ["Se", "9b", 0.0369, 0.5966, 0.6499], ["Se", "9b", 0.0307, 0.1847, 0.3029], ["Se", "9b", 0.168, 0.1154, 0.6752]], "relaxed_in": "r²SCAN+rVV10", "starting_structure": "a guess, made by putting other elements into another crystal's structure, and relaxing or resizing it with learned potentials"}, "ground_state": {"method": "r²SCAN+rVV10", "program": "our DFT code", "energy_above_hull_meV_per_atom": 0, "magnetic_order": "none"}, "notes_on_the_results": {"notes": ["Part of Yb 5d lies far down, among the s bands, which pull its lower mark down to −13.8 eV, and can pull its centre too, which comes out at −6.07 eV, so neither is given as a value.", "Part of Sn 5p lies far down, among the s bands, which pull its lower mark down to −13.9 eV, and can pull its centre too, which comes out at −6.38 eV, so neither is given as a value.", "The highest energy at which Cs 5p holds most of the states is −9.44 eV, and the next band begins 0.70 eV above that.", "These states are calculated without spin–orbit coupling, which would split Cs 5p, Se 4p, Sn 5p and Yb 4f, and could mix or swap the make-up of the band edges."]}, "run_times": {"this_property": ["Our DFT code, r²SCAN+rVV10 single point with density of states (17 atoms, 4×4×4 k-mesh, 8×8×8 k-mesh for the density of states): 4.0 min on 16 vCPUs (Intel Xeon)."]}}